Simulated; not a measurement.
{"formula": "Y4Rh3Bi8", "space_group": "P-4m2", "property": "magnetic ground state among collinear orders", "method": {"name": "r²SCAN+rVV10", "program": "dft", "known_error": "On metals with no moment on V to Ni or in an f shell in our tests, it told rightly whether a magnet has a net moment or is an antiferromagnet in 4 of 7, gave moments to 7 of 18 that have no magnetic order, and made weak magnets' moments several times too large. Its competing phases and elements may have used any of our builds. Put on one zero, their energies agreed within 0.13 meV per atom in nine of ten, but about one magnetic run in fifty ended in another state."}, "notes": ["The moments are spins alone, and a site's is that within a sphere whose radius is about 0.4 of its atom's shortest bond.", "A label such as Rh1 counts that element's sites, in the structure's order.", "The values with spin–orbit coupling rest on a further run, with no atom moved and the spins started along c. All the others leave it out.", "The magnetic orders were compared without spin–orbit coupling, which is strong on Rh, and can change which is lowest."], "caution": "Some of these results are doubtful; see the notes after them.", "structure": {"cell": {"a": 4.546, "c": 18.744}, "sites": [["Y", "2g", 0, 0.5, 0.1147], ["Y", "2g", 0, 0.5, 0.6115], ["Rh", "1a", 0, 0, 0], ["Rh", "1b", 0.5, 0.5, 0], ["Rh", "1c", 0.5, 0.5, 0.5], ["Bi", "2e", 0, 0, 0.2521], ["Bi", "2f", 0.5, 0.5, 0.2518], ["Bi", "2g", 0, 0.5, 0.4264], ["Bi", "2g", 0, 0.5, 0.9171]], "relaxed_in": "r²SCAN+rVV10", "starting_structure": "a calculated one from the Alexandria database"}, "values": {"magnetic_order": "ferromagnetic", "kind_of_order_is_decided_in_this_method": false, "net_moment_μB_per_formula_unit": 0.82, "magnetisation_T": 0.025, "site_moments_μB": {"Rh1": 0.39, "Rh2": 0.39}, "spin_polarisation_at_fermi_level_percent": -5, "with_spin_orbit": {"sizes_of_spin_moments_μB": {"Rh": {"from": 0.01, "to": 0.4}}, "net_spin_moment_μB_per_formula_unit": 0.82}, "without_it_on_the_same_k_points": {"sizes_of_spin_moments_μB": {"Rh": {"from": 0.01, "to": 0.37}}, "net_spin_moment_μB_per_formula_unit": 0.73}, "list_of_orders": [{"order": "parallel spins", "energy_meV_per_magnetic_atom": 0}, {"order": "spins opposed in none of the Rh1–Rh2 pairs at 3.22 Å and all of the Rh1–Rh1 pairs at 18.69 Å", "energy_meV_per_magnetic_atom": 0.0}, {"order": "spins opposed in half of the Rh1–Rh2 pairs at 3.22 Å and none of the Rh1–Rh1 pairs at 18.69 Å (0.2 μB on Rh)", "energy_meV_per_magnetic_atom": 3.9}]}, "ground_state": {"method": "r²SCAN+rVV10", "program": "dft", "energy_above_hull_meV_per_atom": 76}, "notes_on_the_results": {"notes": ["By their coarse meshes of k-points, the list's energies can be several meV off.", "The polarisation is averaged over about 0.1 eV, and is negative since it favours the minority spin.", "The magnetic order is undecided, since the lowest states are too close to rank with confidence. One of them has opposed spins and no net moment, and the values are for another. DFT often gives a metal weak moments that the real one lacks, so this one's may not be real.", "This is the lowest state found from ten collinear starts. The list's distances and energies, per magnetic atom, are from rougher runs with fewer k-points, on the structure relaxed from parallel spins. With the two compared states relaxed and with the full k-points, the best other state lies within 0.1 meV per magnetic atom of it. The list leaves out further states, from +6.5 up. The atoms that count as magnetic here are 2/3 of the Rh."]}}